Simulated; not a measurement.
{"film": "amorphous In–Ga–Zn oxide (In:Ga:Zn = 1:4:1)", "defect": "one added F", "series": "Added F atoms in amorphous In–Ga–Zn oxide (In:Ga:Zn = 1:4:1), from site to site", "method": "Plane-wave PAW DFT in our DFT code, at the one k-point (¼, ¼, ¼) and at the film's own fixed lattice. r²SCAN found the structures, with the middle of a smooth cutoff at 330 eV in the searches and then at 540 eV. HSE06, DD-PBE0 and HISS are single points at those structures, at 510 eV. DD-PBE0 has 1/ε∞ = 0.294 of exact exchange, by the film's calculated ε∞, and HISS is a double range-separated hybrid. An even number of electrons was relaxed without spin, and then tested for a lower magnetic state in r²SCAN, but not in the hybrids. \"HSE06, relaxed\" is no single point, but has each structure converged again in HSE06. At each charge DFT relaxed starting structures about the site. Where a first round of those gave a form of the wanted sort, with an even number of electrons, a learned potential proposed more. The lowest form of that sort was taken, which needn't be the lowest in the cell. Where hops were searched, it then settled, step by step, into any lower minimum that it reaches with its charge kept, either over less than 0.2 eV or, if that minimum is no hop away, by a way no higher than its lowest hop. The film wasn't annealed about it. Only the ion F⁻ was searched, between the film's atoms or in the place of an O that it pushes out. The first starts lay within about 3.5 Å of the chosen O, and were followed wherever they relaxed to. A formation energy has the Fermi level at the same method's conduction edge, counts F from ½F₂ at rest, and has Kumagai and Oba's correction for a charge's images. The edges are from a 2×2×2 mesh through Γ. Electrons that spread over more than a quarter of the atoms are the band's, and give no value. Atoms' charges and spins, lengths and harmonic wavenumbers are r²SCAN's, the last with all but the defect's own atoms held. A free energy adds the ideal gases, those atoms' modes and an O₂'s spin states, less the chosen O's three modes for each O of the film that those atoms include or replace, and no other change in the film's vibrations or edges. To see whether the glass itself had relaxed, each of r²SCAN's forms was undone and relaxed, which can miss a gain. A form one hop away wasn't, and may include one. It's the end of a hop that was recorded, and others may end lower. In, Ga and Zn count as bonded to O, F or N within 2.65, 2.35 and 2.5 Å, and to Cl within 0.35 more. Two anions are bonded within 2.1 Å, or 2.3 with Cl. A metal's count of O leaves out an added O₂. Its bond to O is broken or made if it passes that length by 0.15 Å on both sides. Coordinates are in Å from the middle of the defect's anions, or from the O that has most of a lone hole, as are a form's distances to the chosen site and to other forms. The film's change leaves out any atom that is added or taken out, with its bonds.", "film's_making": "The film is modelled by 8 cubic, periodic and stoichiometric cells of 174 atoms, with no surface and no hydrogen of their own. A learned potential cooled each from a melt, at 10 K/ps from 1,900 to 700 K, at no pressure. r²SCAN relaxed the cells to zero pressure, though a cube keeps a shear stress of about 1 GPa, and aged them: it put a vacancy (neutral, and +2) or a proton at each O, or a hydride beside each metal atom, relaxed, undid that and relaxed again, and kept any form that was over 0.04 eV lower with no O–O or metal–metal bond. A wider search can still find lower ones. A sputtered or ALD film isn't made so, and its structure may differ.", "known_errors": "At 30 sites of ten such defects in three compositions, r²SCAN's search was repeated with up to twice the starts and other random shakes. Of their 55 forms, 51 kept their energy within 0.05 eV. The other four differed by 0.3 to 0.5 eV (20 to 35% of r²SCAN's mean gap), two each way, so a search can miss a lower form. In cells four times as large, relaxed again in r²SCAN at the lower cutoff and with no new search, 55 formation energies moved by 0.13 eV, and 39 levels by 0.12 (root mean squares; both about 9% of that gap). Those of charged added O, of two holes and of two trapped electrons moved by up to 0.5. At the same structures, 16 r²SCAN levels differed in VASP by 0.04 eV, and 47 formation energies by 0.08 (root mean squares; 3 and 6% of that gap).", "lab_check": "No energy or level of this defect in an amorphous film was compared with a measurement, so those and their trends with composition are unchecked. In crystals, the enthalpies of making ZnF₂ and GaF₃ from their metals' oxides and F₂, with O₂ given off, were compared with measured ones, at 298 K and with r²SCAN's harmonic modes. HSE06's were 2.5% off (0.05 eV for each F; a root mean square), within our bar of 0.2 eV, r²SCAN's and DD-PBE0's 3%, and HISS's 6%. HSE06's gap of amorphous InGaZnO₄ is 21% under measured ones, and DD-PBE0's and HISS's are 8 to 9% over.", "cell": {"atoms": "In12 Ga48 Zn12 O102", "side_Å": 12.89, "film's_density_g/cm³": 5.53}, "site": "cell 7, site 170, an O that was chosen at random, apart from its cell's others", "cell's_gap_eV": {"r²SCAN": 1.79, "HSE06": 2.99, "DD-PBE0": 4.14, "HISS": 3.94, "HSE06, relaxed": 3.04}, "calculated_static_permittivity_in_the_correction": 11.9, "charges": [{"charge": "−1", "starting_structures": "45", "it_is": "a fluoride ion", "its_anions": [{"atom": "F", "its_metals_(and_how_many_O_each_has)": "Ga at 2.02 Å (4 O), In at 2.11 Å (5 O)", "Bader_charge_e": -0.79}], "from_the_chosen_site_Å": 5.16, "film's_change": {"furthest_move": "O by 1.34 Å", "move_over_0.5_Å": "1 O", "bonds_broken": "1 In–O", "bonds_made": "1 Ga–O"}, "atoms_within_3.5_Å_xyz": "F 0.00 0.00 0.00; Ga 0.63 0.78 -1.75; In -1.98 0.71 0.08; O -1.18 1.26 -1.83; O 1.23 -2.24 -0.12; O 1.63 1.88 -0.69; O -1.64 -0.05 2.21; O 0.75 -0.74 -2.81; In 0.86 2.92 0.92; Ga 0.86 -2.57 1.70; O -1.57 2.59 1.06; O 1.14 -1.14 2.79; O -2.98 -1.22 0.12; O 1.16 1.51 2.69; Ga -0.17 0.19 3.30; Ga 0.10 -3.16 -1.33; Ga 2.97 -1.71 -0.47; Ga -2.42 -1.68 1.87", "its_own_atoms'_wavenumbers_cm⁻¹": [409, 347, 180], "formation_energy_eV": {"r²SCAN": -3.48, "HSE06": -3.49, "DD-PBE0": -4.03, "HISS": -4.14, "HSE06, relaxed": -3.51}, "of_which_the_images'_correction_in_r²SCAN_eV": 0.12, "to_add_for_a_free_energy_eV": {"against": "1 bar of F₂", "100 °C": 0.33, "250 °C": 0.46}}], "note_on_the_runs": "A run of rough relaxations has up to four, with the time of all and the steps of the longest.", "run_times": ["rough r²SCAN relaxations of a search, in our DFT code, 13 runs (174 to 175 atoms): 227 to 2,857 s each on 4 vCPUs (AMD EPYC, Intel Xeon).", "relaxations with a learned potential, and not DFT (175 atoms): 7 s on one shared H100.", "r²SCAN relaxation and single point, in our DFT code (175 atoms): 556 s on 8 vCPUs (Intel Xeon).", "single points in HSE06, DD-PBE0, HISS, with the search for lower states, in our DFT code (175 atoms): 40 s on one H100.", "HSE06 relaxation and single point, in our DFT code (175 atoms): 22 s on one H100.", "r²SCAN force constants by finite differences, in our DFT code, 2 runs (174 to 175 atoms): 170 to 671 s each on 8 vCPUs (AMD EPYC, Intel Xeon).", "the molecule F₂ in each method, with its modes, in our DFT code (2 atoms): 341 s on 8 vCPUs (Intel Xeon).", "rough r²SCAN relaxations of a search, in our DFT code (174 atoms): 8 s on one H200.", "r²SCAN relaxation and single point, in our DFT code (174 atoms): 13 s on one H200.", "single points in HSE06, DD-PBE0, HISS, with the search for lower states, in our DFT code (174 atoms): 37 s on one H200.", "HSE06 relaxation and single point, in our DFT code (174 atoms): 23 s on one H200.", "single points in r²SCAN, HSE06, DD-PBE0, HISS, with the search for lower states, in our DFT code (174 atoms): 114 s on one H200.", "single points in HSE06, with the search for lower states, in our DFT code (174 atoms): 35 s on one H200."]}